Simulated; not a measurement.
{"material": "amorphous SiO₂/largely crystalline HfO₂ with an oxide layer of 75% Zr and 25% Pr", "family": "dipole layers between amorphous silica and largely crystalline hafnia", "design": {"dopant": "Pr", "codopant": "Zr", "share": 75}, "added_cations_1e14_per_cm2": {"Pr": 1.81, "Zr": 5.44}, "method": "Learned potentials made this structure. NEP89 quenched the two films, and PET-MAD relaxed them, and then, with every mass set to 25 u, melted the middle of the stack at 5000 K, held it at 3200 K for 4.5 ps, cooled it to 1400 K in 9 ps and then to 100 K, and relaxed it. r²SCAN in our DFT code at 500 eV (PAW, Γ point, dipole correction) then relaxed it for up to 12 steps, towards 0.12 eV/Å. Atoms tagged 0 stayed where the potentials put them, and those tagged 2 moved as one body. The undoped stacks' and crystalline oxides' values were calculated beforehand in our DFT code, with the same PAW files. A threshold shift is the vacuum step of a blank, which is the same stack with a layer of HfO₂, less this stack's. The learned potential is poor for open 4f shells, so it melted La in place of Pr, and only the DFT relaxation tells the two apart. There Pr is trivalent, with its 4f electrons held in the core, so their levels are left out of the gap.", "check_against_measurements": "This method missed its check: for six elements, differences between mean shifts were 0.32 V off, where 0.25 was allowed and predicting no change gives 0.44. That supports a large change's direction, and not its size. The other quantities are unchecked. No measured shift was compared for Pr. No measured shift was compared for Zr.", "limits": "There is no silicon channel, gate metal or fixed charge, and the layer was put at the interface by hand. The potentials have no explicit long-range electrostatics. PET-MAD's energies favour large dipoles more than r²SCAN's do, so it probably exaggerates differences between layers. The slab's free faces can set its gap. The melt's height is fixed by an assumed volume for each oxide, which the added thickness mostly repeats.", "note": "This is one small glass. Its step scatters from glass to glass by 0.6 to 1.2 V, depending on the layer, so only the mean of many is a prediction. A state's shares are as our DFT code divides it among the atoms, and another division would give other shares.", "caution": "Some of these results are doubtful; see the notes after them.", "zero_of_the_shifts": "The blank only adds HfO₂ to HfO₂, which should shift nothing, yet its vacuum step lies 0.26 ± 0.05 V from that of the stack with no layer, for an unknown cause. So the zero of these shifts is unsure by about that much, and those from the blank were mostly more negative than the measured ones.", "threshold_shift_of_all_cells_V": {"mean": -0.261, "standard_error": 0.068, "cells": 128, "mean_from_the_stack_with_no_layer": 0.004}, "r2SCAN": {"vacuum_step_hafnia_less_silica_eV": -0.123, "slab_gap_eV": 4.224, "highest_filled_state_shares": {"Si": 0.04, "O": 0.95, "Hf": 0.0, "Zr": 0.0, "Pr": 0.01}, "lowest_empty_state_shares": {"Si": 0.01, "O": 0.43, "Hf": 0.37, "Zr": 0.15, "Pr": 0.04}, "threshold_shift_V": -0.273, "largest_force_left_eV_per_angstrom": 0.062, "dopants": {"Pr": {"effective_coordination_number": 5.68, "oxygen_bond_angstrom": 2.443, "share_of_its_oxygens_on_Si": 0.73, "share_of_its_oxygens_on_Hf": 0.36}, "Zr": {"effective_coordination_number": 5.01, "oxygen_bond_angstrom": 2.076, "share_of_its_oxygens_on_Si": 0.38, "share_of_its_oxygens_on_Hf": 0.5}}, "Si_O_Si_bridges": 40, "oxygens_on_one_Si": 16, "O_O_bonds": 0}, "structure_from_the_learned_potentials": {"cell_angstrom": [10.5, 10.5, 30.0], "elements": "Si O O Si Si Si Si O O Si Si O Si O O O O O O Si O O Si O O O O Si O Si O Si O O O O O O Si O O O Si O Si O Si Si O Si O Si Si O O Si O O O O O O O Si O Si O O O O O O O O O O Hf O O O O O O Hf Hf O Hf Hf Hf Hf O Hf O O Hf Hf Hf O O O O O O Hf Hf O O O O O O O Hf O O Hf O O O O O Hf O Hf O O O O O O O Hf O Hf O Hf Hf O O O Hf O Hf Hf Zr O O O Zr O Zr O Zr Pr Zr O O Pr O O O O O O O O Zr", "tags": "11100111110010101000110110011010100010101011100001110010100110110111010111121121121111111211121121112122112111212211122121112212122112112111221111111111111111111111111", "positions_angstrom": [[8.141, 0.269, 16.884], [4.565, 4.484, 10.643], [2.074, 9.81, 10.833], [3.596, 3.694, 6.492], [5.059, 10.08, 8.312], [8.784, 4.596, 11.477], [2.578, 6.668, 11.694], [8.114, 0.824, 11.159], [6.106, 2.285, 15.098], [9.141, 10.324, 14.269], [6.963, 6.134, 8.08], [6.933, 4.547, 8.37], [9.036, 10.088, 10.761], [4.485, 0.013, 5.102], [7.674, 3.706, 10.697], [4.47, 0.942, 7.616], [2.092, 1.23, 12.68], [0.477, 1.61, 7.759], [4.698, 9.013, 7.164], [1.615, 8.083, 6.951], [6.992, 7.586, 12.364], [10.377, 5.902, 9.184], [4.222, 6.594, 6.445], [0.596, 3.406, 13.531], [10.177, 4.012, 10.968], [10.227, 4.294, 7.101], [6.672, 10.283, 8.479], [3.503, 9.07, 10.829], [3.354, 3.397, 12.695], [5.058, 1.201, 6.099], [8.456, 4.478, 13.05], [3.952, 9.093, 5.701], [10.011, 0.029, 9.56], [4.401, 7.62, 5.164], [2.312, 8.982, 5.742], [0.42, 6.954, 6.879], [4.794, 7.936, 16.038], [8.428, 6.353, 7.377], [4.313, 3.253, 9.577], [5.656, 6.439, 7.188], [9.958, 9.474, 11.95], [4.059, 3.789, 8.04], [3.455, 1.92, 12.014], [3.358, 2.184, 10.387], [7.145, 3.217, 9.22], [4.502, 2.638, 5.648], [7.608, 0.792, 7.58], [0.862, 3.185, 7.576], [8.03, 2.126, 8.451], [7.598, 7.417, 10.848], [0.608, 9.74, 17.056], [0.727, 4.81, 10.037], [9.959, 5.845, 7.618], [2.048, 3.235, 6.476], [8.224, 8.756, 10.272], [10.395, 0.1, 8.013], [6.799, 6.826, 9.557], [1.39, 3.783, 9.003], [3.802, 5.15, 5.844], [4.521, 9.711, 9.765], [4.807, 1.18, 12.482], [8.996, 0.065, 7.151], [1.532, 7.526, 12.562], [4.389, 4.583, 12.281], [0.916, 9.347, 7.752], [1.047, 1.907, 13.804], [5.753, 2.485, 9.563], [3.906, 9.11, 12.409], [6.688, 1.162, 6.264], [1.818, 5.428, 10.998], [2.917, 7.122, 7.36], [8.713, 6.224, 11.287], [3.781, 0.39, 20.818], [7.677, 1.706, 17.493], [0.696, 8.861, 19.945], [6.792, 0.35, 24.898], [4.451, 4.197, 18.651], [2.606, 4.75, 17.949], [8.721, 6.127, 23.258], [9.141, 7.46, 20.994], [2.715, 10.302, 18.453], [9.986, 4.086, 22.517], [8.654, 9.917, 18.136], [3.491, 6.407, 16.708], [0.558, 3.992, 18.53], [6.808, 1.953, 20.176], [2.821, 1.58, 19.481], [5.685, 6.639, 20.058], [0.185, 2.449, 21.512], [5.319, 5.927, 23.768], [6.63, 8.531, 20.925], [5.638, 2.38, 21.902], [5.07, 5.974, 17.916], [3.632, 9.518, 23.726], [7.096, 10.374, 20.153], [10.394, 6.018, 21.935], [7.658, 7.705, 22.552], [4.244, 2.926, 20.422], [7.22, 7.341, 18.621], [4.232, 0.28, 15.912], [6.704, 4.928, 24.742], [1.74, 1.891, 15.247], [0.424, 7.628, 23.022], [5.552, 9.969, 23.708], [2.696, 8.534, 19.41], [6.218, 6.244, 21.989], [7.465, 2.793, 22.808], [3.246, 7.935, 21.251], [3.941, 2.211, 17.884], [4.672, 8.184, 19.036], [2.043, 2.59, 22.643], [0.196, 5.635, 19.884], [2.796, 0.662, 22.47], [6.117, 7.997, 23.878], [2.232, 7.62, 17.703], [9.17, 6.712, 18.908], [6.476, 4.681, 19.754], [6.437, 0.382, 22.091], [4.677, 4.214, 22.745], [9.074, 10.387, 20.454], [3.565, 6.658, 24.27], [3.013, 4.279, 21.635], [7.075, 5.985, 15.087], [5.955, 8.523, 17.553], [8.6, 9.384, 23.169], [9.944, 0.918, 22.613], [8.923, 4.818, 18.284], [8.956, 2.514, 24.847], [1.181, 0.823, 20.651], [1.892, 5.753, 22.235], [4.512, 1.404, 23.294], [7.68, 3.342, 18.884], [0.296, 4.09, 16.562], [8.234, 1.043, 23.728], [3.985, 5.496, 20.27], [10.265, 9.411, 21.9], [8.358, 4.17, 23.943], [9.624, 2.797, 19.742], [1.719, 3.362, 20.193], [1.944, 6.467, 15.349], [2.515, 7.786, 23.026], [1.51, 9.717, 22.774], [5.58, 1.454, 16.915], [0.844, 4.822, 14.925], [2.232, 0.349, 16.387], [1.872, 9.49, 14.823], [3.72, 6.004, 12.653], [4.087, 4.807, 15.534], [0.067, 0.023, 18.889], [7.657, 10.471, 13.673], [8.267, 6.473, 13.688], [3.288, 7.493, 10.489], [5.891, 4.319, 15.273], [5.275, 9.554, 14.097], [0.587, 8.01, 15.839], [6.055, 3.541, 17.394], [5.734, 4.308, 13.134], [6.992, 2.03, 12.642], [5.898, 10.399, 18.491], [6.824, 10.012, 16.239], [9.172, 0.595, 15.718], [1.106, 1.759, 18.125], [9.593, 8.769, 14.511], [9.935, 7.334, 17.291], [10.386, 0.749, 13.611], [10.022, 6.238, 14.627], [1.3, 9.518, 12.65]]}, "structure_after_r2SCAN": {"cell_angstrom": [10.5, 10.5, 30.0], "elements": "Si O O Si Si Si Si O O Si Si O Si O O O O O O Si O O Si O O O O Si O Si O Si O O O O O O Si O O O Si O Si O Si Si O Si O Si Si O O Si O O O O O O O Si O Si O O O O O O O O O O Hf O O O O O O Hf Hf O Hf Hf Hf Hf O Hf O O Hf Hf Hf O O O O O O Hf Hf O O O O O O O Hf O O Hf O O O O O Hf O Hf O O O O O O O Hf O Hf O Hf Hf O O O Hf O Hf Hf Zr O O O Zr O Zr O Zr Pr Zr O O Pr O O O O O O O O Zr", "tags": "11100111110010101000110110011010100010101011100001110010100110110111010111121121121111111211121121112122112111212211122121112212122112112111221111111111111111111111111", "positions_angstrom": [[8.024, 0.335, 16.791], [4.537, 4.532, 10.611], [2.009, 9.883, 10.755], [3.596, 3.694, 6.492], [5.059, 10.08, 8.312], [8.75, 4.615, 11.478], [2.521, 6.735, 11.64], [8.053, 0.89, 11.098], [6.002, 2.334, 15.024], [9.023, 10.398, 14.182], [6.963, 6.134, 8.08], [6.933, 4.547, 8.37], [8.967, 10.14, 10.744], [4.485, 0.013, 5.102], [7.652, 3.718, 10.69], [4.47, 0.942, 7.616], [1.994, 1.311, 12.616], [0.477, 1.61, 7.759], [4.698, 9.013, 7.164], [1.615, 8.083, 6.951], [6.909, 7.613, 12.342], [10.359, 5.909, 9.182], [4.222, 6.594, 6.445], [0.509, 3.492, 13.439], [10.144, 4.043, 10.959], [10.227, 4.294, 7.101], [6.672, 10.283, 8.479], [3.432, 9.133, 10.788], [3.291, 3.478, 12.66], [5.058, 1.201, 6.099], [8.377, 4.463, 13.038], [3.952, 9.093, 5.701], [9.978, 0.03, 9.55], [4.401, 7.62, 5.164], [2.312, 8.982, 5.742], [0.42, 6.954, 6.879], [4.7, 8.017, 15.902], [8.428, 6.353, 7.377], [4.298, 3.279, 9.576], [5.656, 6.439, 7.188], [9.872, 9.542, 11.957], [4.059, 3.789, 8.04], [3.376, 1.993, 12.0], [3.321, 2.228, 10.37], [7.135, 3.213, 9.22], [4.502, 2.638, 5.648], [7.608, 0.792, 7.58], [0.862, 3.185, 7.576], [8.03, 2.126, 8.451], [7.548, 7.446, 10.842], [0.476, 9.822, 16.963], [0.71, 4.814, 10.028], [9.959, 5.845, 7.618], [2.048, 3.235, 6.476], [8.165, 8.791, 10.278], [10.395, 0.1, 8.013], [6.78, 6.836, 9.544], [1.39, 3.783, 9.003], [3.802, 5.15, 5.844], [4.506, 9.748, 9.764], [4.715, 1.242, 12.49], [8.996, 0.065, 7.151], [1.453, 7.59, 12.48], [4.331, 4.658, 12.241], [0.916, 9.347, 7.752], [0.93, 1.988, 13.726], [5.736, 2.5, 9.588], [3.779, 9.175, 12.374], [6.688, 1.162, 6.264], [1.799, 5.457, 10.972], [2.917, 7.122, 7.36], [8.656, 6.245, 11.298], [3.63, 0.45, 20.709], [7.541, 1.759, 17.419], [0.587, 8.951, 19.864], [6.661, 0.442, 24.796], [4.285, 4.289, 18.545], [2.461, 4.837, 17.843], [8.591, 6.218, 23.156], [9.002, 7.538, 20.891], [2.54, 10.389, 18.366], [9.855, 4.178, 22.415], [8.546, 9.973, 18.033], [3.379, 6.517, 16.587], [0.417, 4.064, 18.424], [6.67, 2.036, 20.08], [2.682, 1.67, 19.386], [5.538, 6.724, 19.971], [0.048, 2.543, 21.416], [5.189, 6.019, 23.666], [6.5, 8.628, 20.818], [5.508, 2.481, 21.805], [4.945, 6.042, 17.799], [3.502, 9.61, 23.624], [6.973, 10.462, 20.054], [10.26, 6.108, 21.842], [7.528, 7.797, 22.45], [4.106, 3.005, 20.326], [7.086, 7.397, 18.523], [4.107, 0.337, 15.832], [6.573, 5.02, 24.64], [1.632, 1.976, 15.164], [0.293, 7.719, 22.92], [5.421, 10.061, 23.606], [2.585, 8.625, 19.321], [6.09, 6.334, 21.887], [7.335, 2.885, 22.706], [3.159, 8.006, 21.157], [3.802, 2.277, 17.788], [4.54, 8.256, 18.906], [1.913, 2.682, 22.541], [0.05, 5.704, 19.79], [2.665, 0.753, 22.368], [5.987, 8.089, 23.776], [2.133, 7.723, 17.604], [9.023, 6.767, 18.82], [6.37, 4.781, 19.667], [6.306, 0.474, 21.988], [4.547, 4.305, 22.642], [8.952, 10.475, 20.353], [3.435, 6.75, 24.168], [2.871, 4.362, 21.548], [6.99, 5.994, 15.094], [5.844, 8.576, 17.448], [8.47, 9.476, 23.067], [9.814, 1.01, 22.511], [8.793, 4.883, 18.167], [8.826, 2.606, 24.745], [1.047, 0.92, 20.564], [1.762, 5.844, 22.133], [4.382, 1.496, 23.192], [7.541, 3.426, 18.796], [0.16, 4.168, 16.455], [8.103, 1.134, 23.626], [3.848, 5.568, 20.165], [10.139, 9.506, 21.806], [8.227, 4.261, 23.841], [9.482, 2.875, 19.647], [1.585, 3.453, 20.094], [1.823, 6.565, 15.264], [2.385, 7.877, 22.924], [1.38, 9.808, 22.672], [5.441, 1.509, 16.841], [0.769, 4.894, 14.848], [2.099, 0.426, 16.298], [1.718, 9.569, 14.732], [3.678, 6.09, 12.594], [3.95, 4.866, 15.453], [-0.049, 0.103, 18.801], [7.529, 10.558, 13.597], [8.146, 6.476, 13.667], [3.221, 7.558, 10.428], [5.761, 4.362, 15.243], [5.216, 9.671, 14.045], [0.444, 8.087, 15.766], [5.915, 3.598, 17.325], [5.676, 4.382, 13.086], [6.882, 2.118, 12.591], [5.77, 10.457, 18.392], [6.718, 10.058, 16.147], [9.041, 0.692, 15.623], [0.966, 1.852, 18.037], [9.417, 8.842, 14.491], [9.836, 7.383, 17.229], [10.259, 0.852, 13.539], [9.928, 6.291, 14.536], [1.248, 9.587, 12.582]]}, "notes_on_the_results": {"known_limit": "Where our DFT code holds a lanthanide's 4f shell in the core, it uses pslibrary's PAW files with an added f projector. That projector was set by agreement with VASP, so a repeat in VASP isn't wholly independent. "}, "run_times": ["melt and quench of 2 cells with the learned potential PET-MAD, 64 runs (167 atoms): 2,138 to 7,939 s each on 4 vCPUs (AMD EPYC, Intel Xeon).", "r²SCAN relaxation in our DFT code, 128 runs (167 atoms): 136 to 1,283 s each on 16 vCPUs (AMD EPYC, Intel Xeon).", "HSE06 single point in our DFT code, 4 runs (167 atoms): 531 to 1,352 s each on 16 vCPUs (AMD EPYC, Intel Xeon)."]}